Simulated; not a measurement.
{"formula": "Mg7Ag2Au2", "space_group": "Imm2", "property": "orbital make-up of the electronic states", "method": {"name": "r²SCAN, with Löwdin's projections of the states", "program": "our DFT code", "known_error": "In our tests on 61 crystals, our DFT code and VASP agreed within 0.05 eV on a centre and 1 point on a share nine times in ten, but another choice of orbitals often changes a share by 10 to 60% of itself, and typically moves a centre by 0.1 eV, or by 0.3 for an early metal's d and 0.7 for a metal's p."}, "notes": ["Our DFT code projects the states on free atoms' orbitals, made orthogonal by Löwdin's method, and our own script averages over energy, so counts and shares are approximate.", "A shell's centre is the mean energy of the middle 80% of its filled states, over all its element's atoms, and its marks are the means around their 10% and 90% points. Its count includes its share of the bonds, so a formally empty shell has one too.", "Energies are from the Fermi level, and states are counted down to −12 eV. A shell may have gaps between its marks, so its centre is a mean and needn't be a level. Weight in a distant band can pull a mark far out, and the centre too.", "Densities of states are of both spins, and are converged to about 5%, except beside narrow peaks and in dips. Those at the Fermi level are averaged over about 0.1 eV, so beside a steep edge they take in its tail.", "These states are calculated without spin–orbit coupling, which would split Au 5d."], "caution": "Some of these results are doubtful; see the notes after them.", "values": {"filled_shells": {"Ag 4d": {"electrons_per_atom": 9.9, "centre_eV": -5.42, "lower_mark_eV": -6.0, "upper_mark_eV": -4.7}, "Au 5d": {"electrons_per_atom": 9.8, "centre_eV": -5.22, "lower_mark_eV": -5.8, "upper_mark_eV": -4.5}}, "states_at_the_fermi_level_per_eV_per_atom": 0.3, "mean_states_per_eV_per_atom_in_ranges_from_the_fermi_level": {"−1.5 to 0 eV": 0.32, "−0.3 to 0 eV": 0.29, "0 to 0.3 eV": 0.29, "0 to 1.5 eV": 0.27}, "shares_at_the_fermi_level_percent": {"Au 5d": 2, "Ag 4d": 1, "the rest": 97}, "states_at_the_fermi_level_per_eV_per_atom_of_its_element": {"Ag 4d": 0.021, "Au 5d": 0.031}}, "structure": {"cell": {"a": 4.505, "b": 12.393, "c": 7.522}, "sites": [["Mg", "2a", 0, 0, 0], ["Mg", "4d", 0, 0.1393, 0.3455], ["Mg", "4d", 0, 0.3346, 0.5741], ["Mg", "4d", 0, 0.3588, 0.1522], ["Ag", "2a", 0, 0, 0.6323], ["Ag", "2b", 0, 0.5, 0.8342], ["Au", "4d", 0, 0.2057, 0.8711]], "relaxed_in": "r²SCAN", "starting_structure": "a calculated one from the Alexandria database"}, "ground_state": {"method": "r²SCAN", "program": "our DFT code", "energy_above_hull_meV_per_atom": 25, "magnetic_order": "none"}, "notes_on_the_results": {"notes": ["Within 1.5 eV of the Fermi level the density of states, per eV and atom and averaged over about 0.1 eV, is highest (0.36) at −1.05 eV. Within 1.5 eV of the Fermi level it is lowest (0.18) at +0.95 eV.", "The rest of the states lies in shells that aren't named, such as most elements' outer s, or in no orbital, as between the atoms. At the Fermi level it is so large that the named shells are a poor description. Most metals' empty p shells aren't projected on, so their neighbours' counts and shares take in part of that weight."]}, "run_times": {"this_property": ["Our DFT code, r²SCAN single point with density of states (11 atoms, 9×9×9 k-mesh, 16×16×16 k-mesh for the density of states): 1.9 min on 16 vCPUs (AMD EPYC)."]}}